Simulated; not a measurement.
{"formula": "LiTaO3", "space_group": "R3c", "property": "a dopant's or impurity's charge states, levels and formation energy", "of": {"defect": "Ca on Li's site"}, "series": ["Guests on Li's site in LiTaO3 (R3c)", "Ca on Li's site in different crystals"], "results": {"r²SCAN": {"method": {"name": "r²SCAN supercell at one k-point, searched from several starting structures in PBEsol, corrected for its size, and set against HSE06's band edges, with the energies of the states that are stable or nearly so from a larger supercell of 190 atoms", "program": "VASP 6.6.1 for the supercells and the alignment of the band edges, and our DFT code for the host's permittivities, gap in HSE06 and competing phases, with our own scripts for the search, the relaxations and the size correction", "known_error": "As it's run here, 16 levels of single donors were 0.12 eV from measured ones on average, or 39% of their mean depth. It gave no value for 4 more, which may be the harder ones. The tests of the method as it's run here weren't blind: the calculation, and our rules for which values count, were refined after results on those cases had been seen, though nothing was fitted to them. With earlier builds and no larger supercell, a blind test missed our pass mark on 20 donors, whose depths were 0.15 eV from measured ones on average (75% of the mean depth). Formation energies were checked only for 8 interstitial 3d metals in Si, and were 0.43 eV (16%) from measured ones on average, and mostly too low.", "formation_energies": "They are VASP's, all lowered by 0.12 eV, which is our DFT code's difference from it on single points at a charge of +1, each with its own elements. That is because VASP's PAW files here are lighter."}, "values": {"host_band_gap_in_HSE06_eV": 5.44, "stable_charges": [1, 0], "further_charges_may_be_stable": true, "transition_levels": [{"charges": "+1/0", "above_valence_band_eV": null, "below_conduction_band_eV": null}], "formation_energy_with_fermi_level_at_valence_band_top_eV": {"+1": -3.54, "0": null}, "formation_energy_with_fermi_level_in_mid_gap_eV": -0.83, "growth_for_these_energies": {"favours_the_defect": "most", "chemical_potentials_from_elements_at_0_K_eV": {"Ca": -2.67, "Li": -1.27}, "in_equilibrium_with": ["solid LiTaO₂ (structure by analogy)", "solid Li₃TaO₄ from the Materials Project", "solid CaTa₂O₆ from the Materials Project"]}, "unpaired_electrons": {"+1": 0, "0": 1}}, "bader_charges": {"method": "Bader's partition of r²SCAN's density in our DFT code, on VASP's structures and spins, in units of e. They are usually much smaller than formal charges.", "by_the_cell's_charge": {"+1": {"guest": 1.57, "atom_that_it_replaces": 0.91, "nearest_neighbours": [{"element": "O", "count": 6, "mean_charge": -1.32, "in_the_perfect_crystal": -1.32}]}}}, "second_code": {"method": "Our DFT code repeated the stable states in r²SCAN as single points on VASP's structures and spins, with its own PAW files and its own energies of the elements. It then searched each for a lower electronic state, with the spin free and the atoms held. The structures, the band edges, any change in a larger supercell and any hydrogen-like estimate are taken from the first calculation, so those aren't checked. For a localised carrier only the closed shell at its structure was repeated, since its energy is taken from that.", "formation_energy_from_the_elements_in_mid_gap": {"VASP_eV": -2.1, "dft_eV": -2.22, "difference_as_percent": -5.6}, "search_by_charge": {"+1": "It found no state more than 0.05 eV lower."}}}, "HSE06": {"method": {"name": "HSE06 supercell at one k-point, with the atoms relaxed from where r²SCAN left them after a search in PBEsol, and corrected for its size, with r²SCAN's changes of energy in a larger supercell of 190 atoms", "program": "Our DFT code, after the semilocal runs in VASP 6.6.1, with our own scripts for the search, the relaxations and the size correction", "known_error": "As it's run here, 19 levels of single donors were 0.10 eV from measured ones on average, or 32% of their mean depth. It gave no value for 1 more, which may be the harder ones. The tests of the method as it's run here weren't blind: the calculation, and our rules for which values count, were refined after results on those cases had been seen, though nothing was fitted to them. With an earlier build of VASP, no larger supercell and the atoms held, a blind test missed our pass mark on 20 donors, whose depths were 0.13 eV from measured ones on average (59% of the mean depth)."}, "values": {"host_band_gap_eV": 5.43, "stable_charges": [1, 0], "further_charges_may_be_stable": true, "transition_levels": [{"charges": "+1/0", "above_valence_band_eV": null, "below_conduction_band_eV": null}]}}, "DD-RSH-CAM": {"method": {"name": "DD-RSH-CAM supercell at one k-point, with the atoms relaxed from where r²SCAN left them after a search in PBEsol, and corrected for its size, with r²SCAN's changes of energy in a larger supercell of 190 atoms", "program": "Our DFT code, after the semilocal runs in VASP 6.6.1, with our own scripts for the search, the relaxations and the size correction", "known_error": "As it's run here, 20 levels of single donors were 0.15 eV from measured ones on average, or 50% of their mean depth, and mostly too deep. The tests of the method as it's run here weren't blind: the calculation, and our rules for which values count, were refined after results on those cases had been seen, though nothing was fitted to them. With an earlier build of VASP, no larger supercell and the atoms held, a blind test missed our pass mark on 17 donors, whose depths were 0.19 eV from measured ones on average (79% of the mean depth)."}, "values": {"stable_charges": null, "transition_levels": null}}}, "agreement": "The functionals r²SCAN and HSE06 agree that this defect can turn positive (a donor level), and that it is stable at a charge of +1 and 0. A level counts here however deep it is, and needn't dope the crystal. Further charges may be stable in each. The defect has no settled list of charges in DD-RSH-CAM. No level has a value in two of them. Levels that aren't settled in r²SCAN, HSE06 and DD-RSH-CAM are left out of this comparison, and may differ more. These results aren't independent: the hybrids start from r²SCAN's structures and spins, or from each other's, and try no other charge, and r²SCAN takes HSE06's band edges.", "formation_energy_from_the_elements_in_mid_gap": {"about": "The guest comes from its element at 0 K, and any atom that it replaces returns to its own, so no compound limits their chemical potentials. The Fermi level is in the middle of HSE06's gap, and each method has its own lowest charge there. The elements have r²SCAN's structures and magnetic orders in each method, but for weak moments and moves worth under 0.05 eV, and any change that r²SCAN found in a larger supercell is added in each. Unless it's noted otherwise, the r²SCAN and rev-vdW-DF2 values are VASP's, shifted by our DFT code's difference from it on single points in r²SCAN. The HSE06 value comes from the same code and supercells as its levels, with no dispersion forces. The rev-vdW-DF2 value comes from single points in VASP on r²SCAN's structures and spins, at each charge within 0.5 eV of the lowest in r²SCAN. HSE06's and rev-vdW-DF2's formation energies haven't been checked against measurements.", "r²SCAN": {"program": "VASP, shifted towards our DFT code", "charge": 1, "energy_eV": -2.22}, "HSE06": {"program": "our DFT code", "charge": 1, "energy_eV": -2.13, "by_charge_with_fermi_level_at_valence_band_top_eV": {"+1": -4.84}}, "rev-vdW-DF2": {"program": "VASP, shifted towards our DFT code", "charge": 1, "energy_eV": -2.11}, "agreement": {"on_the_sign": "they agree", "spread_eV": 0.11, "spread_as_percent_of_the_mean_size": 5}}, "explaining_quantities": {"about": "These are for the first supercell, and the charges that came out stable, except those whose energy is only an estimate. Each functional relaxes from the last one's structure, and stops once it's predicted to gain under 8 meV more (16 in r²SCAN, after its first step), so distances may be a few hundredths of an Å off its own minimum, or still the last one's. One k-point can split bonds that should be equal, by as much as 6% for a soft centre in a narrow gap, and so a splitting of that size doesn't show a real distortion. A guest's move off its site may be false too. Orbitals are Kohn–Sham ones at the supercell's one k-point, which misses the band edges, and count from that functional's own valence-band top with no correction for the cell's charge, so they aren't transition levels. The nearest atoms needn't all be bonded.", "host_band_edges_on_r²SCAN's_structure_with_the_mean_potentials_aligned": {"r²SCAN": {"valence_band_top_eV": 0.0, "conduction_band_bottom_eV": 4.33}, "HSE06": {"valence_band_top_eV": -0.72, "conduction_band_bottom_eV": 4.71}}, "host_static_permittivity_in_r²SCAN_principal_values": [34.2, 39.5, 39.5], "r²SCAN": {"moments_and_shares": "within VASP's atomic spheres", "nearest_atoms_of_the_replaced_atom_Å": {"O": [2.03, 2.03, 2.03, 2.27, 2.28, 2.28]}, "by_charge": {"+1": {"nearest_atoms_Å": {"O": [2.19, 2.2, 2.2, 2.43, 2.44, 2.44]}, "guest_off_its_site_Å": 0.29, "largest_move_of_a_host_atom_Å": 0.24, "the_cell's_moment_μB": 0, "highest_filled_orbital": {"eV": -0.03, "percent_on_the_guest": 0}, "lowest_empty_orbital": {"eV": 4.47, "percent_on_the_guest": 0}}, "0": {"is_settled": false, "nearest_atoms_Å": {"O": [2.17, 2.19, 2.2, 2.41, 2.42, 2.44]}, "guest_off_its_site_Å": 0.23, "largest_move_of_a_host_atom_Å": 0.24, "percent_of_the_trapped_carrier_on_the_guest": 1}}}, "HSE06": {"moments_and_shares": "Hirshfeld's and Voronoi's, in our DFT code", "nearest_atoms_of_the_replaced_atom_Å": {"O": [2.04, 2.04, 2.05, 2.28, 2.28, 2.29]}, "by_charge": {"+1": {"nearest_atoms_Å": {"O": [2.18, 2.18, 2.18, 2.43, 2.44, 2.45]}, "guest_off_its_site_Å": 0.29, "largest_move_of_a_host_atom_Å": 0.21, "the_cell's_moment_μB": 0, "highest_filled_orbital": {"eV": -0.05, "percent_on_the_guest": 0}, "lowest_empty_orbital": {"eV": 5.61, "percent_on_the_guest": 0}}}}, "DD-RSH-CAM": {"moments_and_shares": "Hirshfeld's and Voronoi's, in our DFT code", "nearest_atoms_of_the_replaced_atom_Å": {"O": [2.06, 2.06, 2.06, 2.28, 2.29, 2.3]}, "by_charge": {"+1": {"is_settled": false, "nearest_atoms_Å": {"O": [2.18, 2.19, 2.19, 2.43, 2.44, 2.44]}, "guest_off_its_site_Å": 0.28, "largest_move_of_a_host_atom_Å": 0.2, "the_cell's_moment_μB": 0, "highest_filled_orbital": {"eV": -0.04, "percent_on_the_guest": 0}, "lowest_empty_orbital": {"eV": 6.75, "percent_on_the_guest": 0}}, "0": {"is_settled": false, "nearest_atoms_Å": {"O": [2.19, 2.19, 2.19, 2.41, 2.43, 2.44]}, "guest_off_its_site_Å": 0.22, "largest_move_of_a_host_atom_Å": 0.22, "the_cell's_moment_μB": 1, "moment_on_the_guest_μB": 0.02, "highest_filled_orbital": {"eV": 5.35, "percent_on_the_guest": 1}, "lowest_empty_orbital": {"eV": 6.68, "percent_on_the_guest": 0}}}}}, "structure": {"host": {"relaxed_in": "r²SCAN", "relaxed_by": "our DFT code", "cell": {"a": 5.137, "c": 13.801}, "sites": [["Li", "6a", 0, 0, 0], ["Ta", "6a", 0, 0, 0.2171], ["O", "18b", 0.0471, 0.3436, 0.286]], "starting_structure": "a measured one from the Crystallography Open Database"}, "defect_in_r²SCAN": {"supercell_vectors_Å": [[5.137, -8.898, 0.0], [-5.137, -8.898, 0.0], [-5.137, -2.966, -9.201]], "the_16_nearest_atoms_from_the_guest_by_charge_Å": {"+1": [["O", -1.02, -1.89, -0.41], ["O", 2.16, 0.07, -0.41], ["O", -1.13, 1.84, -0.41], ["O", 0.59, -1.45, 1.86], ["O", 0.96, 1.25, 1.87], ["O", -1.56, 0.22, 1.87], ["O", 0.98, -1.29, -2.57], ["O", -1.61, -0.2, -2.57], ["O", 0.63, 1.5, -2.57], ["O", -3.18, 0.03, -0.35], ["O", 1.57, -2.77, -0.34], ["O", 1.62, 2.75, -0.34], ["Ta", 2.66, 1.52, 0.98], ["Ta", -0.02, -3.06, 0.98], ["Ta", -2.65, 1.55, 0.98], ["Ta", 0.0, 0.0, 3.25]], "0, not settled": [["O", 2.11, 0.06, -0.5], ["O", -1.16, 1.8, -0.47], ["O", -1.05, -1.87, -0.47], ["O", 0.54, -1.47, 1.83], ["O", 0.87, 1.25, 1.87], ["O", -1.62, 0.2, 1.81], ["O", 0.6, 1.49, -2.63], ["O", 0.93, -1.31, -2.65], ["O", -1.66, -0.21, -2.64], ["Ta", 2.62, 1.46, 0.88], ["Ta", -0.02, 0.03, 3.16], ["O", 1.57, 2.74, -0.41], ["O", 1.52, -2.78, -0.39], ["Ta", -0.05, -3.07, 0.91], ["Ta", -2.69, 1.54, 0.92], ["O", -3.23, 0.02, -0.41]]}}}, "notes": {"on all the methods": ["Charges from +1 to −1 were calculated, in a supercell of 80 atoms whose images lie 10.3 Å apart. There, at one mean-value k-point, away from Γ, VASP relaxed 16 defect structures with PBEsol, and then, with r²SCAN, the best at each charge that the defect held. A relaxation stops, often at its first step in the second functional, once it is predicted to gain under 4 meV more in the first or 8 meV in the second (16 after its first step), and that gain is counted. One that runs out of steps may have up to 50 meV left. The size correction (after Kumagai and Oba) uses a static permittivity of 34 to 39 by axis. Of the structures in PBEsol, 4 began from random distortions, at a charge of +1. Where PBEsol left other forms near the best there, the lowest few were relaxed in r²SCAN too. That stage found no clearly lower state that is counted.", "Every value leaves out spin–orbit coupling, which in r²SCAN narrows the host's gap by 0.12 eV (3%).", "The host was relaxed with its symmetry kept. On a coarser k-mesh that both codes took, VASP's gap with the supercell's PAW files differs from our DFT code's in HSE06 by −0.098 eV (−1.8%), and in DD-RSH-CAM by −0.198 eV (−3.0%). The conduction-band bottom is set by our DFT code's gap, so depths below it from VASP's cells would change by as much against VASP's own.", "DD-RSH-CAM's share of exact exchange comes from the electronic permittivity in r²SCAN, and wasn't made self-consistent. Fitted to the screening in the random-phase approximation on r²SCAN's bands, its inverse range is 1.42 Å⁻¹.", "The search can still miss a lower structure. In 91 settled defects of a random sample, twelve further random starting structures at each charge that they held lowered the least energy at some Fermi level by over 0.1 eV in 11, in r²SCAN's first supercell. The median of those falls was 0.4 eV (17% of the gap), and the largest 1.9 eV. Counting unstable charges too, 27 of 424 states fell by over 0.1 eV. This record's values include no such further random structures.", "To scale any error here, 0.1 eV is 1.8% of this crystal's gap in HSE06. The tests and other runs of ours that the methods' notes cite mostly used earlier builds of the programs."], "on r²SCAN": ["Aligned by the mean electrostatic potential, HSE06's valence-band top lies 0.72 eV below r²SCAN's, and its conduction-band bottom 0.38 eV above r²SCAN's, whose gap is 4.33 eV with the supercell's settings. Unless it is said below, a deep level stays put while those edges move, so its depth changes by that edge's shift.", "With r²SCAN, VASP also relaxed the states that are stable or nearly so in a larger supercell, of 190 atoms whose images lie 13.7 Å apart, and corrected them likewise. That changed their energies by +0.03 eV at +1 and −0.06 eV at 0 with the electron trapped. The results include those changes, while the structures are the first cell's. Any other charge takes the change of the nearest one that was repeated without a trapped carrier. Counting from the valence-band top, the first cell alone gave (+1/0) at 5.18 eV. Not all of that is settled.", "It isn't known whether the defect can turn negative.", "At a charge of +1, it has 6 O at 2.19 to 2.44 Å, where Li had 6 O at 2.04 to 2.28 Å, and lies 0.3 Å off the site. At a charge of 0 the defect has the localised electron. 43% of its orbital is on one Ta, with 27% in all on three more Ta nearby. The first Ta's 6 bonds to O, of 1.90 to 2.09 Å, change by between −0.04 and +0.09 Å.", "The following capture's numbers are only for information, and aren't settled, since the energy of one of its two charges isn't. At a charge of 0 the defect can capture a hole from the valence-band top, which frees 5.09 eV. Its luminescence isn't settled, since its relaxation energy depends too much on the supercell, so these numbers are only for information. The atoms then move, by 1.8 amu^½ Å in mass-weighted distance, and give 0.52 eV to phonons, so the emission peaks at 4.57 eV. That relaxation includes its change of −0.29 eV from the first supercell to the larger one in r²SCAN. Of the first supercell's 0.81 eV, 0.35 eV is the correction for the cell's size, mostly for the ions' polarisation beyond it. The motion and its forces are only those within the cell. By the forces that set off that motion, the phonons' mean energy is 86 meV, and so the Huang–Rhys factor is 6.1. That makes the band 0.50 eV wide at half its height in the cold, and 0.52 eV at 300 K. The two states' parabolas cross 10.0 eV up, which is the classical barrier to capture without light. Any error in HSE06's gap passes into these energies.", "At a charge of −1 the extra electrons spread widely from each of the search's usual starting structures that settled in PBEsol, whose conduction band lies too low. So four distorted starting structures were relaxed again at a k-point where that band lies 0.28 eV higher. None gave a settled structure with those electrons localised in the gap. A DX centre isn't ruled out.", "At a charge of 0 the electron is loosely trapped. In our tests such ones came out up to 1.1 eV deeper than in HSE06, so that charge's energy and levels aren't settled.", "These numbers aren't settled, and are only for information. With the Fermi level at the valence-band top, the formation energy came out at 1.54 eV at a charge of 0. A localised carrier's energy is from an orbital of the distorted cell without it, and moves with its band edge from r²SCAN to HSE06. Counted from the valence-band top, the runs put the level (+1/0) at 5.09 eV.", "O₂ is taken as no richer than at 1000 K and 1 bar, and all else is at 0 K. With the Fermi level less than 3.54 eV above the valence-band top its energy is below zero, so it would form until it had pushed the Fermi level back.", "In such a compound of Ta, HSE06's gap may be too wide as well as too narrow, and the levels' depths err with it. The edges' error also passes into the formation energies of charged states, and of those with a shallow or localised carrier.", "The chemical potentials rest on energies at 0 K in r²SCAN, by our DFT code, of the elements, the host and any competing phases, each relaxed within its symmetry and searched for lower magnetic states in small cells. Those phases were picked from lists of known and predicted crystals by earlier calculations and learned potentials' estimates, so one may have been missed. Unmeasured cells that seem to be only the host with a little of the guest weren't counted.", "The potentials depend on a compound of which our lists have no measured structure. If it isn't really so stable, the defect would usually cost less.", "Only the nearest neighbours are listed, so longer bonds may be left out."], "on HSE06": ["Our DFT code then relaxed the perfect cell and two of the defect's structures in HSE06, on the same lattice. The perfect cell's atoms moved by up to 0.02 Å, which gained 0.08 eV, and the defect's structures were given the same moves beforehand. The valence-band top and the gap of 5.43 eV are HSE06's by our DFT code for the crystal's own cell, whose atoms were relaxed likewise, but on a k-mesh and with its symmetry kept. That narrowed the gap by 0.01 eV.", "At each structure's end our DFT code searched for a lower electronic state, with the net spin free. The atoms were held in that search, so it can miss a state that is lower only once they have moved. For the states that count it found none more than 0.03 eV lower.", "With r²SCAN, VASP also relaxed the states that are stable or nearly so in a larger supercell, of 190 atoms whose images lie 13.7 Å apart, and corrected them likewise. That changed their energies by +0.03 eV at +1 and −0.06 eV at 0. HSE06 wasn't run in that cell, and its energies at those charges are given the same changes. Any other charge takes the change of the nearest one that was repeated without a trapped carrier. Where its own electron is spread and not trapped, that state takes the change of the one without it.", "As the Fermi level rises through the gap, the defect's charge goes from +1 to 0. (+1/0) isn't settled: at a charge of 0, the study in r²SCAN, with self-interaction taken out, traps its electron, and the hybrid binds it less than that study does, and by under 0.6 eV if at all, starting from a structure from that study. It isn't known whether the defect can turn negative.", "Counting from the valence-band top, the study from r²SCAN's energies, in HSE06's gap of 5.44 eV on r²SCAN's structure, has (+1/0) at 5.09 eV. That study's energy at a charge of 0 isn't plain r²SCAN's, whose self-interaction tends to spread a carrier. The trapped electron's energy is taken from its orbital, as calculated in the same structure without that carrier. Not all of that study's levels are settled.", "At a charge of +1, it has 6 O at 2.18 to 2.45 Å, where Li had 6 O at 2.05 to 2.29 Å, and lies 0.3 Å off the site.", "In HSE06 some of the charge is in a band at a charge of 0, so that state is left out.", "The defect's own relaxation in HSE06 gained 0.02 eV at +1. With self-interaction taken out, the study in r²SCAN traps an electron 0.35 eV from the conduction-band bottom, at a charge of 0. Methods can differ by half an eV or more on such a carrier, even on one structure.", "At a charge of −1 the extra electrons spread widely from each of the search's usual starting structures that settled in PBEsol, whose conduction band lies too low. So four distorted starting structures were relaxed again at a k-point where that band lies 0.28 eV higher. None gave a settled structure with those electrons localised in the gap. A DX centre isn't ruled out.", "These further numbers aren't settled. A state at a charge of 0 isn't counted, since some of the charge is in a band. If it is counted, then by HSE06's own states, at +1 and 0, (+1/0) lies 0.15 eV below the conduction-band bottom. The energy of so spread an electron depends on the cell. At its one k-point, the perfect crystal's lowest empty level lies 0.20 eV above the conduction-band bottom, and the electron gains up to 0.16 eV by exchange with itself.", "No starting structure put a second electron into the first one's distortion, so a state with two may lie lower than any here, which would deepen its level or add one.", "In such a compound of Ta, HSE06's gap may be too wide as well as too narrow, and the levels' depths err with it.", "Only the nearest neighbours are listed, so longer bonds may be left out."], "on DD-RSH-CAM": ["Our DFT code then relaxed the perfect cell and two of the defect's structures in DD-RSH-CAM, on the same lattice. The perfect cell's atoms moved by up to 0.04 Å, which gained 0.30 eV, and the defect's structures were given the same moves beforehand. The valence-band top and the gap of 6.54 eV are DD-RSH-CAM's by our DFT code for the crystal's own cell, whose atoms were relaxed likewise, but on a k-mesh and with its symmetry kept. That narrowed the gap by 0.01 eV. DD-RSH-CAM's share of exact exchange falls from 100% at short range to 22% at long range, which is the inverse of the crystal's electronic permittivity, and is half way between at 0.3 Å. Where a band edge is made of d levels whose shell isn't full, DD-RSH-CAM's gap can be far too wide: by 1 to 3 eV in the monoxides from MnO to NiO (Liu et al., 2020, J. Phys.: Condens. Matter 32, 015502). In our tests it is 0.7 eV too wide in TiO₂, whose shell is empty, and in LiCoO₂, whose cobalt has no moment, it is 6.5 eV where HSE06 gives 4.2.", "At each structure's end our DFT code searched for a lower electronic state, with the net spin free. The atoms were held in that search, so it can miss a state that is lower only once they have moved. For the states that count it found none more than 0.03 eV lower.", "With r²SCAN, VASP also relaxed the states that are stable or nearly so in a larger supercell, of 190 atoms whose images lie 13.7 Å apart, and corrected them likewise. That changed their energies by +0.03 eV at +1 and −0.06 eV at 0. DD-RSH-CAM wasn't run in that cell, and its energies at those charges are given the same changes. Any other charge takes the change of the nearest one that was repeated without a trapped carrier. Where its own electron is spread and not trapped, that state takes the change of the one without it.", "Its levels in DD-RSH-CAM aren't settled, since at a charge of 0 a carrier has a wide orbital, which in so small a cell gains up to 0.4 eV too much by exchange with itself.", "Counting from the valence-band top, the study from r²SCAN's energies, in HSE06's gap of 5.4 eV, has (+1/0) at 5.09 eV. That puts (+1/0) 0.35 eV below HSE06's conduction-band bottom. That study's energy at a charge of 0 isn't plain r²SCAN's, whose self-interaction tends to spread a carrier. The trapped electron's energy is taken from its orbital, as calculated in the same structure without that carrier. Not all of that study's levels are settled.", "These further numbers aren't settled. By DD-RSH-CAM's own states, at +1 and 0, (+1/0) lies 0.39 eV below the conduction-band bottom. The energy of so spread an electron depends on the cell. At its one k-point, the perfect crystal's lowest empty level lies 0.23 eV above the conduction-band bottom, and the electron gains up to 0.41 eV by exchange with itself."]}, "run_times": ["HSE06 single point, with a search for lower states, in our DFT code (80 atoms): 482 s on 8 vCPUs (AMD EPYC).", "HSE06 relaxation, with a search for lower states, in our DFT code, 3 runs (80 atoms): 239 to 3,115 s each on 8 vCPUs (AMD EPYC, Intel Xeon).", "HSE06 band edges of the host in our DFT code (10 atoms): 16 s on 16 vCPUs (AMD EPYC).", "HSE06 relaxation of the host's own cell in our DFT code (10 atoms): 72 s on 8 vCPUs (Intel Xeon).", "HSE06 band edges of the host in our DFT code (10 atoms): 183 s on 8 vCPUs (Intel Xeon).", "DD-RSH-CAM single point, with a search for lower states, in our DFT code (80 atoms): 613 s on 8 vCPUs (AMD EPYC).", "DD-RSH-CAM relaxation, with a search for lower states, in our DFT code, 3 runs (80 atoms): 610 to 8,018 s each on 8 vCPUs (AMD EPYC, Intel Xeon).", "DD-RSH-CAM band edges of the host in our DFT code (10 atoms): 32 s on 16 vCPUs (AMD EPYC).", "DD-RSH-CAM relaxation of the host's own cell in our DFT code (10 atoms): 115 s on 8 vCPUs (AMD EPYC).", "DD-RSH-CAM band edges of the host in our DFT code (10 atoms): 120 s on 8 vCPUs (AMD EPYC).", "HSE06 single point of a reference in our DFT code, 2 runs (1 atoms): 10 to 13 s each on 8 vCPUs (AMD EPYC).", "r²SCAN single point, with a search for lower states, in our DFT code, 3 runs (80 atoms): 54 to 87 s each on 8 vCPUs (AMD EPYC, Intel Xeon).", "r²SCAN single point of a reference in our DFT code, 2 runs (1 atoms): 3 s each on 8 vCPUs (AMD EPYC)."]}